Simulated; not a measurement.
{"formula": "CsRb3Ag2P2", "space_group": "Pm", "property": "spin–orbit splittings at the band edges", "method": {"name": "r²SCAN with spin–orbit coupling", "program": "dft", "known_error": "In our tests on 11 semiconductors with no atom heavier than tellurium, r²SCAN's split-off energies were typically 5% under the measured ones (in Carrier and Wei, arXiv:cond-mat/0403409), while its gaps are usually too narrow, and its spin splittings have had only one test against measurement (Sakano et al., arXiv:1205.3005)."}, "notes": ["The bands, and so the gap, were made self-consistent with spin–orbit coupling, with no atom moved.", "The remaining notes are on the crystal's structure and ground state.", "The gap in r²SCAN+rVV10 is typically 20 to 30% too narrow, by our tests."], "values": {"r²SCAN_gap_without_the_coupling_eV": 1.31, "r²SCAN_gap_with_the_coupling_eV": 1.31, "valence_top_at": "Γ", "conduction_bottom_at": "Γ", "valence_spin_splitting_meV": 0, "valence_spin_splitting_coefficient_α_eV_Å": "under 0.05", "conduction_spin_splitting_meV": 0, "conduction_spin_splitting_coefficient_α_eV_Å": 0.11}, "structure": {"cell": {"a": 6.435, "b": 6.088, "c": 6.643, "beta": 105.84}, "sites": [["Cs", "1a", 0, 0, 0], ["Rb", "1a", 0.3479, 0, 0.6643], ["Rb", "1b", 0.0757, 0.5, 0.3721], ["Rb", "1b", 0.7328, 0.5, 0.7067], ["Ag", "2c", 0.5418, 0.2506, 0.1882], ["P", "1a", 0.7735, 0, 0.4391], ["P", "1b", 0.3062, 0.5, 0.9397]], "relaxed_in": "r²SCAN+rVV10", "starting_structure": "a calculated one from the Open Quantum Materials Database"}, "ground_state": {"method": "r²SCAN+rVV10", "program": "dft", "energy_above_hull_meV_per_atom": 5, "magnetic_order": "none"}, "notes_on_the_results": {"notes": ["Without the coupling, neither edge is a threefold level that lies clear of the other bands, so no split-off energy is given.", "Spins at the valence edge: the band's two branches lie within 1 meV of each other. Near Γ they have no splitting that is linear in k, or one with a coefficient under 0.05 eV Å. The fit gives about 0.021, which is too small to be resolved here.", "Spins at the conduction edge: the band's two branches lie within 1 meV of each other. Near Γ they part by 2αk, with a linear coefficient α of 0.11 eV Å along [0 1 0] and next to nothing across it. The spins keep mostly to one axis, along [3 0 −2]. Their component along it makes up 95% of their squared length, with each direction of k weighted by its splitting squared. Rashba's pattern makes up 30% of the spins' squared length, with the same weights."]}, "run_times": {"this_property": ["r²SCAN single point, 2 runs (8 atoms): 12 s (36 k-points) and 30 s (144 k-points) on 4 vCPUs (Intel Xeon).", "r²SCAN single point with band energies (8 atoms, 36 k-points, bands at 111 k-points): 4 s on 16 vCPUs (AMD EPYC).", "r²SCAN single point with band energies (8 atoms, 36 k-points, bands at 5 k-points): 11 s on 4 vCPUs (Intel Xeon).", "r²SCAN+SOC single point with band energies (8 atoms, 36 k-points, with a search for the band edges over many further k-points): 27 s on 16 vCPUs (AMD EPYC).", "Together these used 12 vCPU-minutes."]}}